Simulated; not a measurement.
{"material": "amorphous Si₇₂Ca₁₇Y₁₁ oxide", "nominal_atomic_percent": {"Ca": 6.13, "O": 63.96, "Si": 25.95, "Y": 3.96}, "how_its_cells_were_made": "The learned potential PET-MAD-S 1.6 cooled 6 melts of about 100 atoms (starting temperature 4100 to 4500 K) at 89 to 98 K/ps, with its pressure corrected to DFT's, to 45% of their starting temperature, and then to 300 K in a few ps. VASP, in r²SCAN+rVV10 without spin, then relaxed each glass's atoms and volume at 0 K. Springs kept the hot anions from pairing. So fast a quench leaves more disorder than a real glass has, and the composition may really crystallise or unmix.", "cell": "Number 5 of 6. One cell's values scatter about the glass's.", "atoms_in_the_cell": {"Ca": 6, "O": 64, "Si": 26, "Y": 4}, "structure": {"method": "A learned potential's quench, last relaxed in r²SCAN+rVV10 by our DFT code.", "cubic_cell_side_angstrom": 11.143, "positions_angstrom": {"Ca": [[0.15, 8.14, 8.79], [4.61, 1.86, 6.39], [2.45, 4.8, 9.87], [3.52, 8.28, 10.58], [8.81, 7.42, 0.78], [2.92, 10.51, 3.48]], "O": [[6.72, 0.52, 1.81], [7.6, 4.25, 9.66], [9.09, 8.07, 9.68], [9.25, 9.02, 3.24], [5.2, 8.14, 7.01], [2.34, 9.06, 1.51], [4.42, 9.83, 8.84], [10.48, 5.38, 0.96], [3.77, 2.81, 0.16], [5.12, 5.08, 10.17], [5.82, 10.67, 6.61], [1.29, 5.37, 4.45], [3.07, 0.17, 5.76], [1.75, 1.35, 1.38], [7.79, 0.58, 5.21], [7.39, 1.63, 10.09], [3.77, 5.33, 3.39], [3.0, 3.34, 8.13], [3.47, 6.9, 8.7], [2.21, 0.21, 8.3], [6.75, 5.01, 3.05], [7.09, 6.13, 0.35], [6.88, 6.69, 8.89], [1.92, 9.19, 7.04], [0.04, 10.25, 1.77], [0.72, 6.4, 9.98], [1.09, 2.44, 6.35], [8.02, 2.72, 3.7], [1.0, 1.22, 3.89], [7.58, 5.22, 6.46], [1.15, 9.34, 10.39], [3.11, 7.03, 6.03], [2.28, 3.28, 3.07], [9.99, 1.88, 5.18], [5.97, 3.61, 5.21], [8.79, 9.93, 0.88], [5.99, 3.29, 7.63], [3.08, 3.76, 5.54], [7.02, 8.04, 2.4], [0.84, 3.63, 10.89], [8.7, 7.5, 7.15], [0.53, 7.3, 6.2], [5.63, 9.27, 0.45], [3.35, 0.25, 10.7], [4.08, 0.8, 1.98], [0.0, 7.79, 1.03], [0.47, 11.13, 6.19], [10.96, 3.01, 2.17], [8.23, 7.05, 4.6], [1.94, 8.65, 4.36], [1.13, 4.91, 7.03], [4.57, 8.94, 3.03], [5.42, 0.41, 4.17], [5.0, 5.57, 6.83], [2.06, 6.13, 1.05], [6.58, 3.31, 0.61], [9.99, 5.5, 5.73], [9.33, 0.49, 3.02], [4.68, 1.16, 8.57], [4.65, 7.08, 1.33], [6.97, 9.31, 4.69], [7.04, 9.28, 8.52], [5.49, 2.72, 2.95], [9.34, 3.06, 0.2]], "Si": [[1.97, 10.81, 6.79], [0.35, 1.39, 5.39], [2.66, 4.45, 4.11], [7.96, 7.86, 8.58], [8.78, 1.41, 4.22], [4.18, 6.87, 7.28], [6.16, 4.48, 6.59], [1.91, 8.09, 5.84], [0.43, 5.72, 5.81], [7.85, 8.35, 3.76], [6.66, 3.6, 3.73], [0.59, 6.34, 0.43], [6.68, 5.58, 10.06], [8.61, 6.33, 5.99], [9.62, 10.25, 2.21], [6.51, 10.77, 5.13], [2.09, 3.6, 6.86], [1.15, 2.24, 2.59], [3.22, 1.42, 0.7], [5.49, 8.41, 1.81], [5.61, 9.49, 7.73], [5.53, 1.12, 2.65], [7.85, 3.04, 10.8], [10.73, 3.74, 0.69], [0.89, 9.2, 0.81], [3.61, 0.14, 9.1]], "Y": [[2.92, 7.3, 2.79], [5.31, 4.91, 1.47], [5.37, 2.91, 9.64], [7.12, 10.79, 11.05]]}}, "density": {"method": "The volume that VASP's r²SCAN+rVV10 gave after the learned potential's quench.", "known_error": "It was 4% from the measured density (root mean square) in 45 oxide glasses and dense films.", "g_per_cm3": 2.82}, "thermal_conductivity": {"method": "Calculated by the harmonic theory of Allen and Feldman, in r²SCAN+rVV10 without spin, by our plane-wave PAW DFT code. That relaxed the cell's atoms again at its volume, to 0.003 eV/Å, and found its force constants by perturbation theory, at 500 eV and Γ. They were interpolated to 4×4×4 wavevectors, with the long-ranged forces of the Born charges. A mode's diffusivity sums its couplings to the others by the heat flux, and we gave that sum's delta function a Gaussian's standard deviation of 1.4 meV, which is four spacings of the lower half of the modes. The modes have Bose–Einstein statistics, and the structure is frozen at every temperature. Anharmonicity, the long free paths of sound waves, any electrons' heat and a film's interfaces are left out.", "known_error": "It usually reads low, and it failed its check on films. For about 55 bulk oxide glasses at room temperature, it gave a median 0.8 of the measured value, and 0.65 to 1.1 for eight in ten. About a quarter of those were measured as diffusivities, which we multiplied by our own heat capacities. For 19 oxide and nitride films the median was 0.8 too, but that range was 0.5 to 1.6, and it predicted the changes between one laboratory's films no better than assuming none. In–Zn and In–Ga–Zn oxides read 0.45 to 0.75, and no oxide of Hf or Zr could be checked. Other temperatures are nearly unchecked, and the cold values can be much lower still, as Si₃N₄'s was at 100 K.", "at_300_k_w_per_m_k": 0.799, "along_x_y_and_z_at_300_k_w_per_m_k": [0.827, 0.833, 0.739], "by_temperature_w_per_m_k": {"100 K": 0.425, "150 K": 0.575, "200 K": 0.675, "250 K": 0.746, "300 K": 0.799, "400 K": 0.873, "500 K": 0.919, "600 K": 0.949}}, "dielectric_response": {"method": "Perturbation theory in r²SCAN+rVV10 by our DFT code, on a shifted 2×2×2 mesh, with the ions' part from the harmonic modes at Γ. One soft mode can dominate that part in a cell.", "known_error": "These weren't themselves checked against measurements. In 356 oxide cells both constants were a median 2% above those of a method in VASP, whose static constant erred by about 25% against measured oxides. That one was 1.6 to 1.8 times too high for five of nine films with much La or Zr, and only 0.4 to 0.6 of the four highest measured constants, those of Nb₂O₅, SrTa₂O₆, LaLuO₃ and a bismuth borate.", "electronic_dielectric_constant": 2.52, "static_dielectric_constant": 6.38, "mean_born_charges_e": {"Ca": 2.38, "O": -1.73, "Si": 3.18, "Y": 3.46}}, "run_times": ["r²SCAN+rVV10 relaxation, perturbation theory with a field and Allen–Feldman sums in our DFT code (100 atoms): 603 s on 16 vCPUs (AMD EPYC)."]}